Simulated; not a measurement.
{"formula": "K2PO3F", "space_group": "Pnma", "property": "large polarons", "method": {"name": "r²SCAN, by Fröhlich's model and Feynman's solution of it, from the band masses, the Born charges and the vibrations at Γ", "program": "dft", "known_error": "In our tests on six simple semiconductors and halides, the electrons' coupling lay within 20% of the value that follows from measurements in five (listed by Devreese, arXiv:cond-mat/0004497) and was half of it in CuCl (whose measured phonon we took from memory), and holes, edges of d or f bands and compounds of Pb, Bi or Po weren't tested."}, "notes": ["Masses are in electron masses, at the polar phonons' energy from each band edge, and α is the Fröhlich coupling. The model leaves out short-range forces, which can trap a carrier whatever its α.", "The remaining notes are on the crystal's structure and ground state.", "The gap in r²SCAN is typically 20 to 30% too narrow, by our tests."], "caution": "Some of these results are doubtful; see the notes after them.", "values": {"electron_frohlich_coupling": 4.39, "electron_polaron_binding_meV": 172, "electron_polaron_mass_m_e": 1.6, "hole_frohlich_coupling": 12.1, "hole_polaron_binding_meV": null, "hole_polaron_mass_m_e": null, "mean_longitudinal_polar_phonon_meV": 37}, "structure": {"cell": {"a": 7.554, "b": 5.935, "c": 10.075}, "sites": [["K", "4c", 0.0121, 0.25, 0.2196], ["K", "4c", 0.1724, 0.25, 0.5734], ["P", "4c", 0.2366, 0.25, 0.9118], ["O", "4c", 0.3205, 0.25, 0.048], ["O", "8d", 0.2381, 0.5356, 0.334], ["F", "4c", 0.0232, 0.25, 0.9443]], "relaxed_in": "r²SCAN", "starting_structure": "a calculated one from the Materials Project"}, "ground_state": {"method": "r²SCAN", "program": "dft", "energy_above_hull_meV_per_atom": 0, "magnetic_order": "none"}, "notes_on_the_results": {"notes": ["ε∞ is 2.18 and ε₀ is 6.15, and 1/ε∞ − 1/ε₀, as a mean over directions, is 0.296. The longitudinal polar modes that screen most lie between 17 and 147 meV. One mean stands for them only roughly.", "Electrons, at Γ: the conductivity mass is 0.53, and α uses ⟨√m⟩² = 0.53. Summed over the polar modes, α is 4.39, and with a mean phonon of 37 meV the length √(ħ/2mω) is 14.0 Å. The polaron is bound by 172 meV, and its mass is 1.6.", "Holes, at Γ: the conductivity mass is 3.6, and α uses ⟨√m⟩² = 4.2. Summed over the polar modes, α is 12.12, and with a mean phonon of 37 meV the length √(ħ/2mω) is 4.9 Å. The polaron is bound by 691 meV, and its mass is 2800. With the band's anisotropy, the coupling is taken to add to the polaron's mass as α = 14.93 would in a round band. By direction and band, the masses run from about 2.4 to 16 or more, so one mass stands for them only roughly. The polaron's binding and mass count as no value, since so strongly coupled a carrier may well trap itself and hop, which a large polaron's model doesn't describe.", "The lowest vibration at Γ, at 31 cm⁻¹, is too near zero to tell whether the crystal would distort."]}, "run_times": {"this_property": ["r²SCAN DFPT Γ-point phonons, permittivity and Born charges with their ground state (28 atoms, 24 k-points, further k-points of its own for the field's response): 2.0 min on 16 vCPUs (Intel Xeon).", "r²SCAN single point with band energies (28 atoms, 24 k-points, bands at 56 k-points): 25 s on 16 vCPUs (Intel Xeon).", "Together these used 39 vCPU-minutes."]}}